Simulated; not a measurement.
{"formula": "Ac3O4I", "space_group": "P4/mmm", "property": "Bader charges", "method": {"name": "r²SCAN, with Bader's analysis of the density", "program": "our DFT code", "known_error": "In our tests on over 100 crystals, our DFT code's and VASP's mean charges of an element differed by 0.01 e in the median, and by about 0.3 e at most, in perchlorates, where our DFT code's match a calculation with all the electrons."}, "notes": ["Sites are numbered by element in the order of the structure's list, and are given only where an element's atoms differ by 0.05 e or more.", "A Bader charge is not an oxidation state: in a salt it's usually smaller, and in an alloy it also counts how the atoms share the space.", "Our own script averages the atoms' charges, and gives any maximum of the density on a bond between two like atoms of a non-metal or metalloid to those atoms.", "The values leave out spin–orbit coupling.", "The remaining notes are on the crystal's structure and ground state.", "The gap in r²SCAN is typically 20 to 30% too narrow, by our tests."], "values": {"mean_charges_e": {"Ac": 2.2, "O": -1.45, "I": -0.8}, "charges_of_unlike_sites_e": {"Ac1": 2.28, "Ac2": 2.16}, "mean_basin_volumes_Å3": {"Ac": 24.2, "O": 16.0, "I": 49.4}}, "structure": {"cell": {"a": 4.274, "c": 10.173}, "sites": [["Ac", "1a", 0, 0, 0], ["Ac", "2h", 0.5, 0.5, 0.2568], ["O", "4i", 0, 0.5, 0.1515], ["I", "1b", 0, 0, 0.5]], "relaxed_in": "r²SCAN", "starting_structure": "a calculated one from the Alexandria database"}, "ground_state": {"method": "r²SCAN", "program": "our DFT code", "energy_above_hull_meV_per_atom": 0, "magnetic_order": "none"}, "run_times": {"this_property": ["Our DFT code, r²SCAN single point with Bader charges (8 atoms, 196 k-points): 20 s on 4 vCPUs (Intel Xeon)."]}}